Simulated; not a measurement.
{"formula": "Na2Te", "space_group": "Fm-3m", "property": "the gap in a hybrid that is tuned to an exact condition in this crystal", "method": {"name": "an optimally tuned hybrid, starting from the crystal as relaxed in r²SCAN+rVV10", "program": "Our DFT code; Quantum ESPRESSO 7.5 and the patched development version 8.0dev_s227 for the tuning; Wannier90 4.0.3", "run_in": "an optimally tuned hybrid with spin–orbit coupling", "in_general": "It is a PBE-based variant of Wing et al.'s hybrid (arXiv:2012.03278). Exact exchange has a share 1/ε∞ at long range. At short range it is tuned until removing an electron from a valence Wannier function costs its level's depth. Elements beyond Ni bring spin–orbit coupling. On 16 simple solids' measured cells, ours missed measured gaps by 0.13 eV on average, 0.4 at worst, allowing for omitted zero-point motion. Quantum ESPRESSO gives the energies, Wannier90 the function, pydefect the images' term and our DFT code the bands. Our own scripts find the share and the function's level and spread, and take spin–orbit coupling and off-mesh edges from a simpler hybrid.", "caveats": ["With r²SCAN's permittivity in place of a hybrid's, this version's gaps lay 0.1 eV under the published method's on average in 16 solids, and 0.3 eV under at most."]}, "notes": ["The crystal as relaxed in r²SCAN+rVV10 was calculated, with no atom moved, in a hybrid based on PBE whose share of exact exchange changes smoothly with the distance between electrons, from one value to another, and is half-way at 1.3 Å. That distance, set by a range parameter of 0.2 per bohr, is held fixed. Quantum ESPRESSO and Wannier90 tuned the share, and our DFT code gave the bands.", "The share at short range was tuned on a Wannier function of the topmost isolated valence bands (3 per formula unit), the one whose mean level was highest in a first trial. Its centre is at Te, and its spread is 2.70 Å²."], "structure": {"cell": {"a": 7.239}, "sites": [["Na", "8c", 0.25, 0.25, 0.25], ["Te", "4a", 0, 0, 0]], "relaxed_in": "r²SCAN+rVV10", "starting_structure": "a measured one from the Crystallography Open Database"}, "values": {"band_gap_by_the_optimally_tuned_hybrid_in_eV": 3.95, "excess_of_the_least_direct_gap_over_the_band_gap_by_the_optimally_tuned_hybrid_in_eV": 0, "tuned_share_of_exact_exchange_at_short_range_in_%": 53.9, "spread_of_the_Wannier_function_that_it's_tuned_on_in_Å²": 2.7}, "notes_on_the_results": {"notes": ["At long range the share is 25.7%, the inverse of the electronic permittivity, which by perturbation theory in r²SCAN is 3.89.", "In exact theory, taking an electron out of the highest filled level costs just that level's depth. A solid's bands are too spread out to show whether a hybrid obeys this, so it is asked of the function. In a cell of 24 atoms, with 0.59 eV added for the hole's periodic images, taking the electron out cost 0.07 eV more than the depth at a share of 49%, and within 0.01 eV of the depth at a share of 54%. A straight line through those gives the tuned share, 53.9%. An error of a tenth in the images' term would move that by 3.9 points.", "Band gap in the tuned hybrid, with spin–orbit coupling: 3.95 eV, direct, at Γ. Without the coupling the band gap is 4.23 eV."]}, "run_times": {"this_calculation": ["Our DFT code, r²SCAN DFPT permittivity and Born charges with their ground state (3 atoms, 6×6×6 k-mesh, 6×6×6 k-mesh for the field's response in a reduced basis): 22 s on 4 vCPUs (AMD EPYC).", "pydefect, image-charge correction: 2 s on 4 vCPUs (AMD EPYC).", "Our DFT code, PBE-based global hybrid single point with band energies (3 atoms, 5×5×5 k-mesh, bands at 2 k-points): 16 s on 16 vCPUs (Intel Xeon).", "Our DFT code, range-separated hybrid single point (3 atoms, 5×5×5 k-mesh): 4 s on 16 vCPUs (AMD EPYC).", "Our DFT code, r²SCAN+SOC single point with band energies (3 atoms, 4×4×4 k-mesh, with a search for the band edges over many further k-points): 6 s on 4 vCPUs (AMD EPYC).", "Our DFT code, PBE-based global hybrid+SOC single point (3 atoms, 5×5×5 k-mesh): 17 s on 16 vCPUs (AMD EPYC)."]}}